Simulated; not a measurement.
{"formula": "LuAl3", "space_group": "Pm-3m", "property": "vacancy", "of": {"defect": "Al vacancy", "charge": 0}, "method": {"name": "r²SCAN supercell, relaxed in a fixed cell", "program": "dft", "known_error": "In 25 pure metals the vacancy's energy was 0.3 eV from the measured one on average and up to 1.1 eV off; no alloy or metallic compound was checked, and of magnetic compounds only two oxides, whose O vacancies were 0.3 and 0.9 eV too high."}, "notes": ["It is in a supercell of 48 atoms that repeats every 10.2 Å.", "Its cell was run without spin, so no moment was looked for.", "In the compound the chemical potential of Al is at most its element's, and wherever it is lower, the vacancy costs less by as much."], "caution": "The crystal's structure or ground state is in some doubt; see the notes after the results.", "structure": {"cell": {"a": 4.159}, "sites": [["Lu", "1a", 0, 0, 0], ["Al", "3c", 0, 0.5, 0.5]], "relaxed_in": "r²SCAN", "starting_structure": "a calculated one from the Materials Project"}, "values": {"formation_energy_with_its_atom_put_in_its_element_eV": 1.53, "the_same_with_no_atom_moved_eV": 1.56, "element_as": "fcc Al (space group Fm-3m)", "change_of_net_moment_muB": null}, "ground_state": {"method": "r²SCAN", "program": "dft", "energy_above_hull_meV_per_atom": 0, "magnetic_order": "none"}, "notes_on_the_results": {"notes": ["Relaxing moves the nearest atoms: 4 Lu by 0.01 Å inwards; 8 Al by 0.01 Å inwards.", "A learned potential (PET-OMat) gave DFT its first guess, and found no other low minimum by pushing the atoms around this vacancy.", "The remaining notes are on the crystal's structure and ground state.", "Learned potentials relaxed some other structures of this formula and put them higher, and DFT didn't calculate them, so one may still be lower."]}, "run_times": {"this_property": ["The learned potential PET-OMat, relaxations of a supercell with a vacancy (47 atoms, 1 defect position): 27 s on 16 vCPUs (AMD EPYC).", "r²SCAN relaxation in a fixed cell, 2 runs (3×3×3 k-mesh, 4 steps): 24 s (48 atoms) and 25 s (47 atoms) on 16 vCPUs (AMD EPYC).", "r²SCAN single point, 2 runs (4 atoms): 8 s (324 k-points) and 13 s (2,304 k-points) on 4 vCPUs (Intel Xeon).", "r²SCAN single point, 2 runs (47 atoms): 17 s (3×3×3 k-mesh) and 1.9 min (192 k-points) on 16 vCPUs (AMD EPYC).", "Together these used 57 vCPU-minutes.", "Its runs, timed or not, include those on the perfect crystal, but not any shared ones behind its element's energy."]}}